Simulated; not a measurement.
{"formula": "Y3MgC4", "space_group": "Immm", "property": "optical response and colour of a metal", "method": {"name": "r²SCAN", "program": "dft", "known_error": "In our tests on 21 metals, its reflectance near 633 nm missed the measured one by 4 percentage points in the median, but by 19 to 28 in copper, TiN and AuAl₂, and in an earlier test by 38 in VN."}, "notes": ["The spectrum is that of independent particles, without local fields or spin–orbit coupling. The free electrons' damping isn't calculated, but taken as 0.1 eV. The transitions between bands are smeared by 0.1 eV, and their lifetimes, which would smooth peaks and dips, are left out.", "A reflectance is a flat surface's at normal incidence, and the colour is that of its mirror reflection in daylight. They and ε are means over polarisations. The film is free-standing and has that mean ε, and the sunlight is AM1.5G. The sphere is far smaller than the wavelength, and a value for a range is a mean over photon energy.", "The lowest plasmon is taken as the first energy at which ε₁ rises through zero with an ε₂ under 2, or under 5 if that zero is sharp. The strongest peak of energy loss can lie far higher. Over 8 eV ε₁ often grazes zero, so the plasmon can be many eV wide, and another zero could have counted. Its energy hasn't been tested against measurement."], "values": {"unscreened_plasma_energy_of_free_electrons_eV": 2.96, "least_unscreened_plasma_energy_over_polarisations_eV": 2.6, "polarisation_of_plasmon_and_onset": "along a", "lowest_plasmon_eV": 15.42, "interband_onset_eV": null, "reflectance_percent": {"450 nm": 31, "550 nm": 39, "633 nm": 45, "650 nm": 46}, "permittivity_at_633_nm": {"ε1": -0.74, "ε2": 12}, "interband_ε2": {"0.5 eV": 30, "0.75 eV": 25, "1 eV": 21, "1.25 eV": 16, "1.5 eV": 17, "2 eV": 11, "3 eV": 5.5, "5 eV": 7.2}, "plasmonic_quality_−ε1/ε2_at_633_nm": 0.06, "colour_CIELAB": {"L*": 70, "a*": 1, "b*": 11, "C*": 11}, "sunlight_absorbed_by_an_opaque_piece_percent": 54, "daylight_through_a_10_nm_film_percent": 44, "width_of_hyperbolic_range_eV": 0.0, "absorption_of_a_small_sphere_in_water_um2_per_um3": {"400 to 700 nm": 25, "700 to 1350 nm": 8.1}, "mean_interband_ε2_from_800_to_2500_nm": 21}, "structure": {"cell": {"a": 3.713, "b": 4.789, "c": 13.271}, "sites": [["Y", "2a", 0, 0, 0], ["Y", "4j", 0.5, 0, 0.3136], ["Mg", "2c", 0.5, 0.5, 0], ["C", "8l", 0, 0.352, 0.3697]], "relaxed_in": "r²SCAN", "starting_structure": "a calculated one from the Alexandria database"}, "ground_state": {"method": "r²SCAN", "program": "dft", "energy_above_hull_meV_per_atom": 75, "magnetic_order": "none"}, "notes_on_the_results": {"notes": ["The free electrons' plasma energy is 2.96 eV (3.2 along a, 2.6 along b and 3.0 along c). The plasmon is given for light polarised along a, where the crystal conducts best. That polarisation's ε₁ first rises through zero at 0.88 eV, but with an ε₂ of 12 that is too damped to count as a plasmon. The lowest zero that is sharp, or has little loss, is the plasmon at 15.42 eV.", "Up to 8 eV, the mean ε₂ of the transitions between bands has a local peak of 7.5 at 4.9 eV. For light polarised along a, the ε₂ of the transitions between bands is already over 1 at 0.3 eV, the lowest energy that is looked at, so no onset is given. A clear window, in which it stays under 1 just above the plasmon, is looked for only where the plasmon lies under 5 eV.", "At 633 nm, by axis, ε is −0.53 + 6.9i along a, −1.7 + 18i along b and −0.03 + 11i along c. Depending on the polarisation, it reflects 38% along a, 54% along b and 44% along c, a contrast of 16 points.", "Between 0.5 and 5 eV, a small sphere of it in water absorbs with its most prominent peak at 2.72 eV, where its cross-section for each volume is 33 μm² per μm³ and ε is −2.4 + 6.8i for the polarisation that absorbs most. By 5 eV that cross-section has risen further, to 43. The sphere's plasmon needs ε₁ near −3.5 and a small ε₂.", "From 0.46 eV to 1.91 eV, ε₁ is negative for one polarisation and positive for another, and that is the widest of several such stretches. But to count as hyperbolic it has to be larger in size than ε₂ in both, and no such range is 0.05 eV wide. Within that stretch it comes nearest at 1.04 eV, where ε is 3.5 + 13i along a, −0.30 + 26i along b and −6.5 + 24i along c."]}, "run_times": {"this_property": ["r²SCAN single point with independent-particle optics (8 atoms, 480 k-points, 240-point k-mesh for the optics, 82 bands, k·p interpolation between the k-points): 33 s on 4 vCPUs (AMD EPYC)."]}}